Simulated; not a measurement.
{"material": "amorphous SiO₂/largely crystalline HfO₂ with an oxide layer of 75% Sr and 25% Eu", "family": "dipole layers between amorphous silica and largely crystalline hafnia", "design": {"dopant": "Eu", "codopant": "Sr", "share": 75}, "added_cations_1e14_per_cm2": {"Eu": 1.81, "Sr": 5.44}, "method": "Learned potentials made this structure. NEP89 quenched the two films, and PET-MAD relaxed them, and then, with every mass set to 25 u, melted the middle of the stack at 5000 K, held it at 3200 K for 4.5 ps, cooled it to 1400 K in 9 ps and then to 100 K, and relaxed it. r²SCAN in VASP at 420 eV (PAW, Γ point, dipole correction) then relaxed it for up to 12 steps, towards 0.12 eV/Å. Atoms tagged 0 stayed where the potentials put them, and those tagged 2 moved as one body. A threshold shift is the vacuum step of a blank, which is the same stack with a layer of HfO₂, less this stack's. The learned potential is poor for open 4f shells, so it melted Y in place of Eu, and only the DFT relaxation tells the two apart. There Eu is trivalent, with its 4f electrons held in the core, so their levels are left out of the gap. Our DFT code has no PAW file of Eu, Gd or Yb with 4f in the core, so VASP calculated these cells. The undoped ones are our DFT code's.", "check_against_measurements": "This method missed its check: for six elements, differences between mean shifts were 0.32 V off, where 0.25 was allowed and predicting no change gives 0.44. That supports a large change's direction, and not its size. The other quantities are unchecked. No measured shift was compared for Eu. Measured with Sr alone, in other stacks: the most negative of five caps of unknown dose (Kirsch et al., Applied Physics Letters, 2008), whose shifts were 0.25 to 0.6 V in size (Sivasubramani et al., VLSI Symposium 2007).", "limits": "There is no silicon channel, gate metal or fixed charge, and the layer was put at the interface by hand. The potentials have no explicit long-range electrostatics. PET-MAD's energies favour large dipoles more than r²SCAN's do, so it probably exaggerates differences between layers. The slab's free faces can set its gap. The melt's height is fixed by an assumed volume for each oxide, which the added thickness mostly repeats.", "note": "This is one small glass. Its step scatters from glass to glass by 0.6 to 1.2 V, depending on the layer, so only the mean of many is a prediction. A state's shares are of its weight inside VASP's PAW spheres, and another division would give other shares.", "zero_of_the_shifts": "The blank only adds HfO₂ to HfO₂, which should shift nothing, yet its vacuum step lies 0.26 ± 0.05 V from that of the stack with no layer, for an unknown cause. So the zero of these shifts is unsure by about that much, and those from the blank were mostly more negative than the measured ones.", "threshold_shift_of_all_cells_V": {"mean": -1.008, "standard_error": 0.083, "cells": 128, "mean_from_the_stack_with_no_layer": -0.743}, "r2SCAN": {"vacuum_step_hafnia_less_silica_eV": -1.748, "slab_gap_eV": 3.948, "highest_filled_state_shares": {"O": 0.98, "Si": 0.01, "Hf": 0.0, "Sr": 0.01, "Eu": 0.0}, "lowest_empty_state_shares": {"O": 0.14, "Si": 0.0, "Hf": 0.86, "Sr": 0.0, "Eu": 0.0}, "threshold_shift_V": 0.104, "largest_force_left_eV_per_angstrom": 0.174, "dopants": {"Eu": {"effective_coordination_number": 5.69, "oxygen_bond_angstrom": 2.302, "share_of_its_oxygens_on_Si": 0.58, "share_of_its_oxygens_on_Hf": 0.58}, "Sr": {"effective_coordination_number": 5.34, "oxygen_bond_angstrom": 2.521, "share_of_its_oxygens_on_Si": 0.58, "share_of_its_oxygens_on_Hf": 0.65}}, "Si_O_Si_bridges": 38, "oxygens_on_one_Si": 20, "O_O_bonds": 0}, "structure_from_the_learned_potentials": {"cell_angstrom": [10.5, 10.5, 29.0], "elements": "O Si Si O O Si Si O O Si O O Si O O O O O Si O O O O O O O O O Si O O Si O O O Si Si O O O Si O O O Si O O Si O O Si Si Si O Si O O O O Si O O Si Si Si O Si Si O O O O O O Hf O Hf Hf O O O O Hf Hf O Hf O O O O O O Hf Hf O O Hf Hf O O Hf O O Hf Hf O O O O Hf Hf O O Hf O O Hf O O O O O Hf O O Hf O Hf O Hf O O O O Hf O O O Hf O O O O Hf O Sr Sr O Eu O Sr Eu O O Sr O Sr Sr O O O", "tags": "01110100000101101000111101010101000000001111011110100011100101011101100111221122212122111222121122112212222111121121112212121211122222121122112111111111111111111", "positions_angstrom": [[0.079, 10.281, 7.604], [8.739, 3.557, 14.551], [5.049, 3.535, 11.397], [0.881, 3.792, 9.771], [1.404, 2.57, 7.4], [6.847, 2.874, 9.118], [5.028, 10.358, 6.968], [2.867, 2.865, 5.29], [10.083, 4.404, 7.623], [9.795, 4.608, 6.012], [2.537, 8.238, 8.372], [5.364, 2.479, 12.545], [1.362, 2.436, 5.778], [7.296, 10.254, 16.382], [9.204, 9.532, 11.592], [9.0, 10.304, 5.445], [8.074, 7.18, 11.014], [5.268, 10.115, 8.547], [1.043, 3.939, 8.2], [8.203, 4.44, 5.661], [8.714, 9.105, 9.119], [3.429, 3.978, 11.477], [4.767, 8.158, 16.296], [0.833, 9.364, 9.908], [4.459, 1.349, 6.664], [7.908, 2.204, 14.35], [0.972, 0.906, 5.388], [5.434, 5.176, 11.718], [0.024, 10.211, 5.966], [0.72, 5.641, 12.492], [4.045, 9.175, 6.435], [4.795, 0.884, 12.702], [6.815, 3.069, 7.444], [0.403, 8.743, 5.445], [2.076, 5.134, 7.805], [9.358, 0.05, 8.656], [3.682, 5.298, 8.027], [0.218, 3.483, 5.251], [10.279, 6.094, 5.562], [7.656, 1.917, 5.325], [3.88, 5.552, 11.153], [0.81, 0.591, 12.09], [7.958, 3.736, 9.791], [4.736, 0.417, 11.117], [0.621, 7.326, 6.185], [3.958, 5.686, 9.568], [5.759, 0.186, 13.765], [5.853, 0.084, 9.989], [6.666, 9.369, 10.698], [2.228, 7.192, 5.974], [0.034, 10.297, 10.965], [4.264, 2.882, 6.136], [7.805, 0.562, 6.19], [8.265, 0.832, 7.735], [2.668, 10.191, 17.501], [6.842, 1.316, 9.688], [5.388, 3.272, 9.854], [6.435, 10.212, 6.186], [4.238, 3.925, 7.393], [4.03, 7.526, 14.927], [4.31, 6.599, 7.273], [1.025, 6.919, 10.25], [3.308, 7.849, 6.983], [1.416, 6.945, 11.909], [1.106, 8.017, 9.047], [9.849, 0.891, 9.932], [7.058, 3.302, 5.873], [8.138, 8.722, 10.613], [3.085, 6.704, 11.889], [5.545, 3.432, 5.256], [0.199, 7.421, 7.77], [1.148, 8.4, 12.547], [6.684, 7.569, 19.435], [1.871, 8.736, 17.359], [4.204, 3.785, 22.223], [0.322, 3.788, 23.697], [6.695, 8.476, 15.54], [5.337, 9.138, 19.701], [5.62, 5.54, 21.74], [3.09, 5.534, 21.935], [2.764, 0.283, 23.745], [0.352, 3.565, 17.929], [6.868, 2.034, 23.323], [0.459, 5.248, 19.506], [8.341, 5.535, 21.935], [6.869, 9.033, 23.323], [0.498, 0.193, 14.802], [1.738, 0.679, 18.497], [8.368, 4.041, 16.086], [8.013, 7.283, 23.747], [5.573, 3.788, 23.695], [5.617, 2.038, 21.738], [3.251, 3.859, 18.188], [1.619, 9.032, 23.325], [7.265, 2.272, 18.366], [9.615, 3.674, 20.058], [1.619, 5.534, 23.326], [4.205, 7.285, 22.224], [1.945, 6.053, 18.413], [8.338, 4.771, 13.543], [1.618, 2.034, 23.323], [0.323, 0.287, 23.696], [3.264, 8.675, 14.154], [9.456, 3.785, 22.223], [9.455, 7.286, 22.223], [0.322, 7.289, 23.699], [0.368, 2.038, 21.739], [9.742, 5.675, 17.868], [9.661, 0.5, 19.996], [8.316, 0.246, 18.155], [5.669, 5.692, 19.616], [3.091, 9.034, 21.935], [9.688, 1.594, 17.6], [8.38, 7.072, 18.408], [8.014, 0.283, 23.746], [1.942, 3.59, 19.768], [8.708, 3.712, 17.956], [4.222, 7.314, 19.961], [2.763, 7.281, 23.748], [3.09, 2.036, 21.934], [9.091, 8.932, 18.139], [8.34, 9.035, 21.935], [1.904, 10.019, 13.632], [2.765, 3.784, 23.749], [7.791, 8.254, 13.951], [9.454, 0.285, 22.222], [7.386, 5.096, 18.845], [5.623, 1.928, 19.557], [4.481, 2.277, 17.98], [4.204, 0.285, 22.222], [5.572, 0.289, 23.696], [0.37, 5.539, 21.741], [8.341, 2.036, 21.933], [5.572, 7.288, 23.698], [3.363, 7.312, 17.68], [0.369, 9.038, 21.739], [6.739, 0.029, 19.391], [4.387, 0.403, 20.204], [6.869, 5.534, 23.325], [5.619, 9.038, 21.74], [4.497, 5.515, 17.979], [4.794, 3.827, 20.052], [8.015, 3.784, 23.747], [0.45, 2.06, 19.472], [5.39, 7.015, 14.204], [5.829, 1.712, 15.703], [0.815, 5.369, 15.833], [2.487, 3.572, 16.414], [7.152, 6.426, 12.948], [10.401, 3.296, 14.586], [1.156, 3.18, 12.098], [0.993, 1.909, 16.135], [9.788, 6.992, 20.053], [7.542, 7.165, 16.614], [9.482, 5.366, 10.055], [3.242, 0.99, 13.182], [0.586, 8.995, 19.423], [8.694, 0.054, 13.845], [3.956, 9.422, 18.247], [2.878, 0.515, 16.16], [2.979, 6.569, 15.746]]}, "structure_after_r2SCAN": {"cell_angstrom": [10.5, 10.5, 29.0], "elements": "O Si Si O O Si Si O O Si O O Si O O O O O Si O O O O O O O O O Si O O Si O O O Si Si O O O Si O O O Si O O Si O O Si Si Si O Si O O O O Si O O Si Si Si O Si Si O O O O O O Hf O Hf Hf O O O O Hf Hf O Hf O O O O O O Hf Hf O O Hf Hf O O Hf O O Hf Hf O O O O Hf Hf O O Hf O O Hf O O O O O Hf O O Hf O Hf O Hf O O O O Hf O O O Hf O O O O Hf O Sr Sr O Eu O Sr Eu O O Sr O Sr Sr O O O", "tags": "01110100000101101000111101010101000000001111011110100011100101011101100111221122212122111222121122112212222111121121112212121211122222121122112111111111111111111", "positions_angstrom": [[0.079, 10.281, 7.604], [8.733, 3.604, 14.113], [5.078, 3.505, 11.365], [0.936, 3.755, 9.776], [1.404, 2.57, 7.4], [6.878, 2.833, 9.103], [5.028, 10.358, 6.968], [2.867, 2.865, 5.29], [10.083, 4.404, 7.623], [9.795, 4.608, 6.012], [2.537, 8.238, 8.372], [5.346, 2.433, 12.526], [1.362, 2.436, 5.778], [7.204, 10.502, 16.05], [9.214, 9.435, 11.522], [9.0, 10.304, 5.445], [8.073, 7.124, 10.846], [5.268, 10.115, 8.547], [1.043, 3.939, 8.2], [8.203, 4.44, 5.661], [8.692, 9.109, 9.056], [3.459, 3.953, 11.444], [4.691, 8.203, 16.025], [0.861, 9.322, 9.894], [4.459, 1.349, 6.664], [7.797, 2.32, 13.999], [0.972, 0.906, 5.388], [5.45, 5.141, 11.69], [0.024, 10.211, 5.966], [0.805, 5.674, 12.611], [4.045, 9.175, 6.435], [4.702, 0.859, 12.637], [6.815, 3.069, 7.444], [0.403, 8.743, 5.445], [2.076, 5.134, 7.805], [9.358, 0.05, 8.656], [3.682, 5.298, 8.027], [0.218, 3.483, 5.251], [10.279, 6.094, 5.562], [7.656, 1.917, 5.325], [3.896, 5.531, 11.138], [0.75, 0.528, 12.102], [8.001, 3.655, 9.797], [4.714, 0.371, 11.077], [0.621, 7.326, 6.185], [3.979, 5.679, 9.562], [5.593, 0.119, 13.755], [5.863, 0.05, 9.977], [6.664, 9.327, 10.686], [2.228, 7.192, 5.974], [0.04, 10.217, 10.943], [4.264, 2.882, 6.136], [7.805, 0.562, 6.19], [8.265, 0.832, 7.735], [2.564, 10.312, 17.086], [6.859, 1.28, 9.706], [5.412, 3.231, 9.83], [6.435, 10.212, 6.186], [4.238, 3.925, 7.393], [3.97, 7.558, 14.649], [4.31, 6.599, 7.273], [1.02, 6.884, 10.282], [3.308, 7.849, 6.983], [1.454, 6.968, 11.925], [1.108, 7.963, 9.045], [9.863, 0.854, 9.951], [7.058, 3.302, 5.873], [8.133, 8.679, 10.526], [3.113, 6.696, 11.869], [5.545, 3.432, 5.256], [0.199, 7.421, 7.77], [1.135, 8.408, 12.566], [6.583, 7.759, 19.009], [1.787, 8.847, 17.0], [4.099, 3.988, 21.774], [0.217, 3.991, 23.248], [6.478, 8.834, 15.11], [5.262, 9.345, 19.264], [5.515, 5.743, 21.291], [2.985, 5.738, 21.486], [2.659, 0.487, 23.296], [0.275, 3.793, 17.524], [6.763, 2.238, 22.874], [0.329, 5.465, 19.069], [8.236, 5.739, 21.486], [6.764, 9.237, 22.874], [0.351, 0.149, 14.75], [1.612, 0.861, 18.002], [8.42, 4.243, 15.603], [7.908, 7.487, 23.298], [5.468, 3.991, 23.246], [5.512, 2.241, 21.288], [3.109, 4.095, 17.803], [1.514, 9.236, 22.875], [7.095, 2.517, 17.879], [9.496, 3.876, 19.615], [1.514, 5.737, 22.876], [4.1, 7.489, 21.775], [1.907, 6.15, 18.08], [8.467, 4.765, 13.01], [1.514, 2.238, 22.874], [0.218, 0.491, 23.247], [3.34, 8.788, 13.875], [9.351, 3.988, 21.774], [9.35, 7.49, 21.774], [0.217, 7.493, 23.25], [0.263, 2.242, 21.29], [9.631, 5.888, 17.432], [9.558, 0.705, 19.588], [8.201, 0.47, 17.789], [5.597, 5.883, 19.175], [2.986, 9.237, 21.486], [9.532, 1.876, 17.276], [8.255, 7.301, 17.921], [7.909, 0.487, 23.296], [1.809, 3.747, 19.381], [8.619, 3.927, 17.516], [4.123, 7.516, 19.498], [2.658, 7.485, 23.298], [2.985, 2.24, 21.485], [8.97, 9.165, 17.745], [8.235, 9.239, 21.486], [1.869, 10.078, 13.655], [2.66, 3.988, 23.299], [7.659, 8.478, 13.627], [9.349, 0.489, 21.773], [7.289, 5.305, 18.372], [5.481, 2.135, 19.121], [4.307, 2.464, 17.586], [4.099, 0.489, 21.773], [5.467, 0.493, 23.247], [0.265, 5.743, 21.291], [8.236, 2.24, 21.484], [5.467, 7.492, 23.249], [3.284, 7.456, 17.369], [0.264, 9.242, 21.29], [6.626, 0.267, 18.992], [4.285, 0.598, 19.773], [6.764, 5.737, 22.875], [5.514, 9.242, 21.291], [4.432, 5.67, 17.566], [4.666, 4.032, 19.623], [7.91, 3.987, 23.298], [0.335, 2.29, 19.079], [5.312, 7.053, 13.928], [5.784, 2.022, 15.424], [0.704, 5.519, 15.219], [2.427, 3.754, 16.017], [7.13, 6.493, 12.787], [10.358, 3.226, 14.147], [1.342, 2.947, 11.993], [0.907, 2.061, 15.848], [9.672, 7.197, 19.611], [7.394, 7.512, 16.187], [9.526, 5.173, 10.448], [3.131, 1.089, 13.012], [0.45, 9.205, 18.994], [8.734, 0.184, 13.627], [3.879, 9.636, 17.829], [2.766, 0.515, 15.661], [2.862, 6.664, 15.43]]}, "run_times": ["melt and quench of 2 cells with the learned potential PET-MAD, 64 runs (161 atoms): 1,931 to 5,747 s each on 4 vCPUs (AMD EPYC, Intel Xeon).", "r²SCAN relaxation in VASP, 128 runs (161 atoms): 1,063 to 5,224 s each on 16 vCPUs (AMD EPYC, Intel Xeon).", "HSE06 single point in VASP, 4 runs (161 atoms): 1,303 to 2,457 s each on 16 vCPUs (AMD EPYC, Intel Xeon)."]}